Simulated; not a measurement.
{"formula": "AgZnGaS3", "space_group": "Cm", "property": "point defect", "of": {"defect": "Ag on Zn's site"}, "method": {"name": "HSE06 supercell at one k-point, with the atoms held where r²SCAN left them after a search in PBEsol, and corrected for its size", "program": "VASP 6.6.1, with our DFT code for the band gap and the permittivities, and pydefect 0.10.1 for the correction"}, "notes": ["Charges from +1 to −3 were calculated, in a supercell of 48 atoms whose images lie 9.5 Å apart. There, at one mean-value k-point, away from Γ, VASP relaxed 15 defect structures with PBEsol, and then, with r²SCAN, the best at each charge that the defect held. A relaxation stops, often at its first step in the second functional, once it is predicted to gain under 4 meV more in the first or 8 meV in the second, and that gain is counted. One that runs out of steps may have up to 50 meV left. The size correction (after Kumagai and Oba) uses a static permittivity of 8.6 to 9.4 by axis.", "Where Ag has a partly filled d or f shell, its levels are less sure, since its structures and spins come from semilocal functionals, and a hybrid too can misplace such a shell.", "Only the nearest neighbours are listed, so longer bonds may be left out.", "The remaining notes are on the crystal's structure and ground state.", "r²SCAN puts Cu's and Ag's filled d levels too high, so such a compound's gap is typically 0.6 to 1.1 eV too narrow, and can close."], "values": {"host_band_gap_eV": 1.93, "stable_charges": [0, -1], "transition_levels": [{"charges": "0/-1", "above_valence_band_eV": 0.29, "below_conduction_band_eV": 1.64}]}, "structure": {"cell": {"a": 12.933, "b": 3.798, "c": 5.666, "beta": 115.86}, "sites": [["Ag", "2a", 0, 0, 0], ["Zn", "2a", 0.3326, 0, 0.3155], ["Ga", "2a", 0.6638, 0, 0.6643], ["S", "2a", 0.1777, 0, 0.4378], ["S", "2a", 0.4986, 0, 0.6981], ["S", "2a", 0.8182, 0, 0.0662]], "relaxed_in": "r²SCAN", "starting_structure": "a calculated one, made by putting other elements into a structure from the Materials Project or the Crystallography Open Database and relaxing it with the learned potential PET-OMat"}, "ground_state": {"method": "r²SCAN", "program": "our DFT code", "energy_above_hull_meV_per_atom": 22, "magnetic_order": "none"}, "notes_on_the_results": {"notes": ["VASP then ran HSE06 on two of the defect's structures and on the perfect cell, with the atoms held. Those are the states that were stable in r²SCAN or might become so, with any other spin that lay lowest in PBEsol but that neither of the two could hold, and the hybrid hasn't tested any other charge. The valence-band top is the perfect cell's highest level, moved by r²SCAN's step from its k-point to the true top, and the gap of 1.9 eV is HSE06's by our DFT code.", "As the Fermi level rises through the gap, the defect's charge goes from 0 to −1. (0/−1) lies 0.29 eV above the valence-band top and 1.64 eV below the conduction-band bottom. No positive state was found to be stable in the gap.", "Counting from the valence-band top, the study from r²SCAN's energies, in the same gap, has (0/−1) at 0.53 eV.", "At a charge of −1, it has 4 S at 2.47 to 2.53 Å, where Zn had 4 S at 2.29 to 2.39 Å. At a charge of 0, with one unpaired electron, it has 4 S at 2.43 to 2.57 Å, where Zn had 4 S at 2.29 to 2.39 Å."], "on_the_method": {"known_error": "This sort of defect wasn't checked systematically, but donors' levels deeper than 0.1 eV were 0.3 eV from measured ones on average, and anion vacancies' 0.5 eV."}}, "run_times": {"this_property": ["Our DFT code, r²SCAN single point (6 atoms, 64 k-points): 4 s on 4 vCPUs (AMD EPYC 9R45).", "Our DFT code, HSE06 single point with band energies (6 atoms, 135 k-points, bands at 1 k-point): 69 s on 16 vCPUs (Intel Xeon).", "Our DFT code, r²SCAN single point with band energies (6 atoms, 135 k-points, bands at 4 k-points): 13 s on 4 vCPUs (Intel Xeon).", "Our DFT code, r²SCAN DFPT Γ-point phonons, permittivity and Born charges with their ground state (6 atoms, 200 k-points, 1,372-point k-mesh for the density and further k-points of its own for the field's response): 49 s on 16 vCPUs (AMD EPYC).", "pydefect, finite-size charge corrections, 23 runs: 2 to 3 s each on 4 vCPUs, summing to 47 s.", "Its runs, timed or not, include those on the perfect crystal, and the semilocal search for the defect's structures."]}}